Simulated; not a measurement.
{"formula": "Sr6Zn5In", "space_group": "Cmmm", "property": "optical response and colour of a metal", "method": {"name": "r²SCAN", "program": "dft", "known_error": "In our tests on 21 metals, its reflectance near 633 nm missed the measured one by 4 percentage points in the median, but by 19 to 28 in copper, TiN and AuAl₂, and in an earlier test by 38 in VN."}, "notes": ["The spectrum is that of independent particles, without local fields or spin–orbit coupling. The free electrons' damping isn't calculated, but taken as 0.1 eV. The transitions between bands are smeared by 0.1 eV, and their lifetimes, which would smooth peaks and dips, are left out.", "A reflectance is a flat surface's at normal incidence, and the colour is that of its mirror reflection in daylight. They and ε are means over polarisations. The film is free-standing and has that mean ε, and the sunlight is AM1.5G. The sphere is far smaller than the wavelength, and a value for a range is a mean over photon energy. The dip is the lowest clear local minimum from 390 to 750 nm, and its place is only rough.", "The lowest plasmon is taken as the first energy at which ε₁ rises through zero with an ε₂ under 2, or under 5 if that zero is sharp. The strongest peak of energy loss can lie far higher. Over 8 eV ε₁ often grazes zero, so the plasmon can be many eV wide, and another zero could have counted. Its energy hasn't been tested against measurement."], "structure": {"cell": {"a": 5.512, "b": 16.554, "c": 7.921}, "sites": [["Sr", "4k", 0, 0, 0.2417], ["Sr", "8n", 0, 0.3311, 0.2468], ["Zn", "2b", 0.5, 0, 0], ["Zn", "4i", 0, 0.1672, 0], ["Zn", "4j", 0, 0.1602, 0.5], ["In", "2c", 0.5, 0, 0.5]], "relaxed_in": "r²SCAN", "starting_structure": "a calculated one from the Alexandria database"}, "values": {"unscreened_plasma_energy_of_free_electrons_eV": 3.72, "least_unscreened_plasma_energy_over_polarisations_eV": 3.56, "polarisation_of_plasmon_and_onset": "none, as they are those of the mean ε", "lowest_plasmon_eV": 9.48, "interband_onset_eV": null, "reflectance_percent": {"450 nm": 64, "550 nm": 63, "633 nm": 62, "650 nm": 62}, "permittivity_at_633_nm": {"ε1": -7.9, "ε2": 13}, "dip_in_reflectance": {"wavelength_nm": 740, "reflectance_percent": 58}, "interband_ε2": {"0.5 eV": 68, "0.75 eV": 44, "1 eV": 21, "1.25 eV": 12, "1.5 eV": 11, "2 eV": 12, "3 eV": 3.9, "5 eV": 4.9}, "plasmonic_quality_−ε1/ε2_at_633_nm": 0.63, "colour_CIELAB": {"L*": 83, "a*": 0, "b*": -1, "C*": 1}, "sunlight_absorbed_by_an_opaque_piece_percent": 32, "daylight_through_a_10_nm_film_percent": 37, "width_of_hyperbolic_range_eV": 0.0, "absorption_of_a_small_sphere_in_water_um2_per_um3": {"400 to 700 nm": 35, "700 to 1350 nm": 7.4}, "mean_interband_ε2_from_800_to_2500_nm": 28}, "ground_state": {"method": "r²SCAN", "program": "dft", "energy_above_hull_meV_per_atom": 46, "magnetic_order": "none"}, "notes_on_the_results": {"notes": ["The free electrons' plasma energy is 3.72 eV (3.6 along a, 3.8 along b and 3.8 along c). With the transitions between bands, the lowest plasmon lies at 9.48 eV, where the mean ε₁ rises through zero and ε₂, with the free electrons' part, is 0.51.", "Up to 8 eV, the mean ε₂ of the transitions between bands has local peaks of 14 at 1.8 eV, 4.9 at 5.0 eV and 1.8 at 7.4 eV. It is already over 1 at 0.3 eV, the lowest energy that is looked at, so no onset is given. A clear window, in which it stays under 1 just above the plasmon, is looked for only where the plasmon lies under 5 eV.", "Between 0.5 and 5 eV, a small sphere of it in water absorbs with its most prominent peak at 3.32 eV, where its cross-section for each volume is 97 μm² per μm³ and ε is −2.8 + 3.4i for the polarisation that absorbs most. The sphere's plasmon needs ε₁ near −3.5 and a small ε₂."]}, "run_times": {"this_property": ["r²SCAN single point with independent-particle optics (12 atoms, 162 k-points, 196 bands, k·p interpolation between the k-points): 4.8 min on 4 vCPUs (Intel Xeon)."]}}